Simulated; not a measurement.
{"property": "capture of carriers at a defect's level", "host": "monoclinic HfO₂", "formula": "HfO2", "space_group": "P2_1/c", "defect": "Sr on a site of Hf next to Ti on a site of Hf", "symbol": "Sr_Hf–Ti_Hf", "level": "(-1/-2)", "series": ["Capture at the levels of Sr_Hf–Ti_Hf in monoclinic HfO₂", "Capture at the (-1/-2) level of Sr_Hf in monoclinic HfO₂, alone and with a neighbouring defect", "Capture at the (-1/-2) level of Ti_Hf in monoclinic HfO₂, alone and with a neighbouring defect"], "method": "Every value is calculated by DFT, and not measured, in our plane-wave PAW DFT code. Each is under its method's name: the screened hybrid HSE06; DD-r²SCAN, which is r²SCAN with a share of 1/ε∞ = 0.22 of unscreened exact exchange; the middle-range hybrid HISS; or plain r²SCAN, whose gap is too narrow. The cell has 144 sites, on r²SCAN's lattice, with one mean-value k-point and smooth cutoffs centred on 510 eV (HSE06 and HISS) and 540 eV (DD-r²SCAN and r²SCAN). Each charge's start came from a search of many sites, shapes and spins in r²SCAN and HSE06, on an earlier build. HSE06 relaxed those starts. To find two states that a downhill path joins, one charge's structure is then given the other charge and relaxed. Each method relaxed both states at those spins, and followed each along the line through the minima, with closed shells kept unpolarised. Lower electronic states were searched for at both minima's structures, and not at the other points. The points take a looser SCF tolerance than the default, which moved a test's energy by under 0.2 meV. Where the carrier leaves its orbital on the defect, the difference of the two curves is extended as a straight line. Levels have Kumagai and Oba's correction (Phys. Rev. B 89, 195205), and count from that method's own band edges. The ions beyond the cell are added, as a second vibration that a point charge displaces, to the relaxation energies, Huang–Rhys factors, light, barriers and cross-sections. Cross-sections follow Alkauskas, Yan and Van de Walle (Phys. Rev. B 90, 075202), on each method's anharmonic curves. All take HSE06's electron–phonon coupling with the bands within 26 meV of the edge, uncorrected for the cell's charge, and a point charge's Sommerfeld factor at HSE06's harmonic mean mass. That analysis is by our own code. There is no spin–orbit coupling, dispersion term, vibrational entropy or narrowing of the gap by vibrations.", "lab_check": {"result": "This kind missed most of the marks that were set before it was compared with measurements. Only its levels passed. The figures are HSE06's, mostly for Si, Ge and GaN, and no gate oxide or silicon nitride was checked.", "levels": "Passed in HSE06 and DD-r²SCAN, and missed in the other two. 55 of 57 were found, and missed by 0.13 eV on average (10% of the gap), and by up to 0.67. DD-r²SCAN's missed by 0.13, HISS's by 0.18 and r²SCAN's by 0.28. Differences within a host missed by 0.14 eV, which is 90% of their mean size, though those over 0.2 eV had the right sign in 93% of pairs. The only three in oxides (Ga₂O₃ and ZnO) were all about 0.4 eV too shallow (34 to 71% of their depth). HSE06's gaps of GaN and AlN are 8% too narrow, and the other hybrids' 5 to 16% too wide. Oxides' gaps may be further off.", "relaxation_energies": "Missed. 20 were too large by 0.17 eV on average (53% of the measured mean), as an offset and not a factor, and the other hybrids' were larger still. In GaN about 0.07 eV of that comes from how the measured ones are defined. Changes within a host were good to 28%, and those over 0.1 eV had the right sign in 96% of pairs. Ten phonon energies were 37% too low, largely as they leave out the ions beyond the cell.", "light": "Missed. All 16 energies were too low, by 0.45 eV on average (17%; DD-r²SCAN's missed by 12% and HISS's by 11%) and by up to 1.3 in ZnO, though changes over 0.2 eV within a host all had the right sign. Ten widths in GaN were within 11% on average, but their order was unreliable.", "cross_sections": "Missed badly. 30 of 44 got a value. The 16 that release under three times their relaxation energy were off by a median factor of 10, and by up to 10⁵. The other 14 were off by a median factor of about 6,000, and by up to 10¹⁰ or more, nearly all too low, as were all 7 at attractive centres.", "barriers": "Missed. The cross-sections' own had a value for only 11, which missed by 0.02 eV on average, or as much as their size. Of the 16 classical barriers on the curves, 8 were under 0.1 eV, and the rest were 0.12 to 2.3 eV. So a high barrier or a small cross-section here doesn't show that the real capture is slow."}, "known_error": "A random sample, of 69 levels of 25 defects, was repeated in HSE06 in a cell about twice as large, at one k-point. In gaps over 2 eV the levels moved by 0.3% of the gap on average, the relaxation energies by 1.5% of their mean and the barriers by 5% of theirs. In narrower gaps those were 1.3%, 7% and 27%, the last mostly in a few cases. Cross-sections typically moved under twofold, but at worst by over 10⁵ (in Ge). By the later, fuller set of those repeats, about one in nine distances between the minima, and one in seven Huang–Rhys factors, moved by 10% or more. Searching 26 crossings in all coordinates changed their barriers by about 20% of their mean, and lowered 5 by over 0.1 eV. In a small cell, VASP's HSE06 repeated 172 sums of the two relaxation energies to 0.3% of their mean in the wider gaps, and to 0.5% in the narrower. In one more it ended in another electronic state, and was 55% higher. A barrier that rests on an extended curve is rough. Searching 61 defects again, with three times the random moves, found a lower state at 7 of their 183 stable charges (4%).", "definitions": "Q is the mass-weighted distance along the straight line from the higher charge's minimum (x = 0) to the lower's (x = 1). A charge's relaxation energy is its energy at the other's structure above its own minimum. Its phonon energy is from the cell's curvature along Q about that minimum, and its Huang–Rhys factor counts the phonons in its relaxation. A barrier on the curves is the least classical energy at which the two states meet, with the carrier at its band's edge. Tunnelling or a crossing off the line can make a real activation energy far lower, and a repulsive centre's field adds to it. Marcus's is (released − λ)²/4λ, for the mean relaxation energy λ, where the two are within twofold. A capture is inverted if it releases more than the final charge's relaxation energy. Light's energies are vertical ones, between the level and that band's edge. They're given where they lie in the gap and both charges keep the carrier on the defect, and don't show that it glows. A width is at half height, for a Gaussian. It takes one vibration along the line for all those in the cell, and so is narrower than they would give wherever soft and stiff ones both take part. A cross-section is for direct capture by many phonons alone, into one final structure, and is the coefficient over √(3kT/m), with the density-of-states mass. It leaves out capture through excited or hydrogen-like states, other vibrations, Auger capture and light, so a real one can be far larger. The carrier is taken to be in its band, though many oxides trap holes by themselves. A host's atom between the sites, with an empty site beside it, has sometimes just swung aside by about 1 Å, with its bonds whole. A small v is a vacancy.", "notes_with_values_in_HSE06_unless_they_name_another_method": ["In this host HSE06 traps a hole with no defect, about 0.11 eV from its band's edge. So a defect binds one only by as much as its level is deeper than that.", "Some of these results are doubtful; see the notes after them."], "band_gap_eV": {"HSE06": 5.72, "DD-r²SCAN": 6.58, "HISS": 6.58, "r²SCAN": 4.59}, "level_above_valence_band_eV": {"HSE06": 1.26, "DD-r²SCAN": 1.72, "HISS": 1.71, "r²SCAN": 0.62}, "distance_between_the_minima_u½Å": {"HSE06": 3.14, "DD-r²SCAN": 3.24, "HISS": 3.28, "r²SCAN": 3.03}, "longest_move_of_an_atom_Å": {"HSE06": 0.28, "DD-r²SCAN": 0.29, "HISS": 0.29, "r²SCAN": 0.27}, "part_of_each_relaxation_energy_from_ions_beyond_the_cell_eV": 0.28, "states": [{"charge": -1, "net_spin_μB": 1, "structure_in_HSE06": "One Sr lies on a 7-fold site of Hf, with 7 O at 2.26 to 2.55 Å. One Ti lies 0.30 Å from a 7-fold site of Hf, with 6 O at 1.84 to 2.16 Å. Those two atoms are 3.76 Å apart.", "relaxation_is_a_rough_one_from_an_extended_curve_in": "HSE06 and r²SCAN", "relaxation_energy_eV": {"HSE06": 1.24, "DD-r²SCAN": 1.28, "HISS": 1.38, "r²SCAN": 1.02}, "phonon_energy_meV": {"HSE06": 31, "DD-r²SCAN": 30, "HISS": 31, "r²SCAN": 27}, "Huang_Rhys_factor": {"HSE06": 34.0, "DD-r²SCAN": 36.0, "HISS": 39.0, "r²SCAN": 30.0}}, {"charge": -2, "net_spin_μB": 0, "structure_in_HSE06": "One Sr lies on a 7-fold site of Hf, with 7 O at 2.27 to 2.49 Å. One Ti lies on a 7-fold site of Hf, with 6 O at 1.75 to 2.20 Å. Those two atoms are 3.74 Å apart.", "relaxation_energy_eV": {"HSE06": 1.55, "DD-r²SCAN": 1.56, "HISS": 1.63, "r²SCAN": 1.31}, "phonon_energy_meV": {"HSE06": 32, "DD-r²SCAN": 31, "HISS": 32, "r²SCAN": 30}, "Huang_Rhys_factor": {"HSE06": 43.0, "DD-r²SCAN": 44.0, "HISS": 46.0, "r²SCAN": 38.0}}], "electron_capture": {"reaction": "Sr_Hf–Ti_Hf(-1) + e⁻ → Sr_Hf–Ti_Hf(-2)", "centre": "repulsive", "energy_released_eV": {"HSE06": 4.46, "DD-r²SCAN": 4.86, "HISS": 4.87, "r²SCAN": 3.96}, "Marcus's_barrier_eV": {"HSE06": 1.68, "DD-r²SCAN": 2.09, "HISS": 1.87, "r²SCAN": 1.68}, "emitted_light_eV": {"HSE06": 2.9, "DD-r²SCAN": 3.31, "HISS": 3.24, "r²SCAN": 2.66}, "its_width_at_0_K_eV": {"HSE06": 0.63, "DD-r²SCAN": 0.61, "HISS": 0.63, "r²SCAN": 0.58}, "absorbed_light_that_frees_the_carrier_eV": {"DD-r²SCAN": 6.14, "HISS": 6.25}, "direct_multiphonon_cross_section_at_300_K_cm²": {"HSE06": "under 1e-24", "DD-r²SCAN": "under 1e-24", "HISS": "under 1e-24", "r²SCAN": "under 1e-24"}, "in_HSE06": {"coupling_eV_per_u½Å": 0.0097, "coupling_taken_at": "Sr_Hf–Ti_Hf(-1)", "Sommerfeld_factor_at_300_K": 0.009}}, "hole_capture": {"reaction": "Sr_Hf–Ti_Hf(-2) + h⁺ → Sr_Hf–Ti_Hf(-1)", "centre": "attractive", "energy_released_eV": {"HSE06": 1.26, "DD-r²SCAN": 1.72, "HISS": 1.71, "r²SCAN": 0.62}, "barrier_rests_on_an_extended_curve_in": "HSE06, DD-r²SCAN, HISS and r²SCAN", "barrier_on_the_curves_eV": {"HSE06": 0.0, "DD-r²SCAN": 0.05, "HISS": 0.02, "r²SCAN": 0.04}, "Marcus's_barrier_eV": {"HSE06": 0.0, "DD-r²SCAN": 0.02, "HISS": 0.01, "r²SCAN": 0.06}, "emitted_light_eV": {"DD-r²SCAN": 0.44, "HISS": 0.33}, "absorbed_light_that_frees_the_carrier_eV": {"HSE06": 2.82, "DD-r²SCAN": 3.27, "HISS": 3.34, "r²SCAN": 1.93}, "doubts_on_the_cross_section": "A value over 1.4e-14 cm² passes what s-wave scattering allows at 300 K, so it only shows that the capture is very fast.", "direct_multiphonon_cross_section_at_300_K_cm²": {"HSE06": 4.3e-14, "DD-r²SCAN": 1.4e-14, "HISS": 2.6e-14, "r²SCAN": 8.7e-15}, "its_range_among_the_hybrids_in_decades": 0.5, "in_HSE06": {"coupling_eV_per_u½Å": 0.0063, "coupling_taken_at": "Sr_Hf–Ti_Hf(-1)", "Sommerfeld_factor_at_300_K": 30.0, "coefficient_at_300_K_cm³_per_s": 2.8e-07, "cross_section_cm²": {"150 K": 9.8e-14, "450 K": 2.5e-14}, "its_activation_energy_near_300_K_eV": -0.03}}, "agreement_between_methods": {"the_level_lies": {"in the gap's lower half": "HSE06, DD-r²SCAN, HISS and r²SCAN"}, "the_lower_barrier_on_the_curves_is": {"the hole's": "HSE06, DD-r²SCAN, HISS and r²SCAN"}, "the_electron's_capture_is": {"inverted": "HSE06, DD-r²SCAN, HISS and r²SCAN"}, "the_hole's_capture_is": {"inverted": "HSE06, DD-r²SCAN and HISS", "not inverted": "r²SCAN"}, "range_of_λ_among_the_hybrids_as_percent_of_its_mean": 8}, "atoms_in_HSE06": {"orbital_that_takes_the_carrier": "By Löwdin's projections at x = 0.5 and one k-point, which can make like atoms differ, it has 51% on O13 (mostly p) and 26% on O2 (mostly p), and 5% on the half of the atoms that is furthest from the defect.", "bonds_and_near_distances_that_change_most_Å_from_-1_to_-2": ["O2–O13 2.12 → 2.45", "O4–Ti1 2.017 → 2.196", "O2–Sr1 2.498 → 2.365", "O2–Ti1 1.856 → 1.753", "Hf2–O13 2.130 → 2.027", "O13–Hf1 2.161 → 2.090", "O12–Sr1 2.545 → 2.485"], "columns": "atom | place at x = 0, in Å from the defect's middle | move to x = 1, in Å | moments at x = 0 and 1, in μB | Bader charges likewise", "nearest_atoms": ["Sr1 | -1.32 1.30 0.30 | -0.09 0.05 0.01 | 0.01 0.00 | 1.61 1.59", "Ti1 | 1.32 -1.30 -0.30 | -0.05 0.10 0.09 | -0.01 0.00 | 2.43 2.41", "O1 | -0.30 -2.16 -0.37 | -0.01 -0.05 -0.04 | 0.01 0.00 | -1.28 -1.31", "O2 | 0.84 0.14 0.77 | -0.27 -0.02 -0.07 | 0.35 0.00 | -1.09 -1.23", "O3 | 0.59 -0.45 -1.92 | 0.01 -0.02 -0.03 | 0.01 0.00 | -1.33 -1.33", "O4 | 2.43 -2.65 -1.30 | 0.03 -0.03 -0.01 | 0.00 0.00 | -1.39 -1.40", "O5 | 2.05 -2.44 1.26 | -0.03 -0.01 0.00 | 0.00 0.00 | -1.39 -1.40", "O6 | 2.91 -0.04 -1.04 | -0.04 -0.01 0.03 | 0.00 0.00 | -1.40 -1.40", "O7 | -0.31 3.20 -0.41 | -0.01 0.01 -0.01 | 0.00 0.00 | -1.35 -1.35", "O8 | -2.30 -0.16 -1.22 | -0.01 0.00 0.00 | 0.00 0.00 | -1.40 -1.40", "O9 | -0.68 2.15 2.43 | 0.01 0.01 -0.01 | 0.00 0.00 | -1.35 -1.36", "O10 | -2.73 -0.20 1.60 | -0.02 0.00 0.01 | 0.00 0.00 | -1.40 -1.40", "O11 | -2.71 2.59 -1.39 | -0.02 0.02 -0.01 | 0.00 0.00 | -1.40 -1.41", "O13 | 2.72 0.12 1.75 | 0.05 -0.01 0.02 | 0.55 0.00 | -1.01 -1.37", "Hf1 | 3.57 1.50 0.32 | 0.00 -0.05 0.06 | 0.00 0.00 | 2.77 2.77", "Hf2 | 3.17 -1.56 2.98 | 0.01 0.07 -0.03 | 0.01 0.00 | 2.76 2.75", "O14 | 4.36 2.18 2.21 | 0.05 0.04 0.01 | 0.02 0.00 | -1.35 -1.36"]}, "curves_in_HSE06": {"columns": "x | Q in u½Å | the cell's energy in eV above its own minimum, of Sr_Hf–Ti_Hf(-1) | of Sr_Hf–Ti_Hf(-2). Brackets mark a point that the curve leaves out, as one charge's electrons are changing their state there or before it, and a dash one that wasn't obtained.", "points": ["-1.36 | -4.26 | 2.622 | (7.466)", "-1.03 | -3.24 | 1.424 | 5.574", "-0.70 | -2.20 | 0.622 | 3.859", "-0.36 | -1.15 | 0.159 | 2.427", "0.00 | 0.00 | 0.000 | 1.270", "0.25 | 0.79 | 0.067 | 0.703", "0.75 | 2.36 | 0.546 | 0.076", "1.00 | 3.14 | (0.897) | 0.000", "1.34 | 4.21 | (1.055) | 0.136", "1.71 | 5.38 | – | 0.596", "2.10 | 6.59 | – | 1.399", "2.50 | 7.85 | – | 2.602"]}, "host_crystal": {"primitive_cell_Å": ["5.1136 0.0000 -0.0068", "0.0000 5.1816 0.0000", "-0.8647 0.0000 5.2237"], "supercell_matrix": [[-1, 2, -1], [1, 2, 1], [2, -1, -1]], "nearest_image_Å": 12.4, "means_over_directions_in_r²SCAN": {"optical_permittivity": 4.55, "static_permittivity": 17.6, "mean_longitudinal_optical_phonon_meV": 83}, "masses_of_one_band_and_valley_in_HSE06": {"electron": {"density_of_states": 1.6, "harmonic_mean": 1.3}, "hole": {"density_of_states": 3.1, "harmonic_mean": 2.7}}}, "notes_on_the_results": {"notes_with_values_in_HSE06_unless_they_name_another_method": ["Sr_Hf–Ti_Hf(-1) is never the lowest charge (a negative U), by at least 0.15 eV: 0 and -2 are equal at 1.41 eV from the valence band's edge."]}, "run_times": ["HSE06 relaxation and search for lower electronic states in our DFT code, 3 runs (144 atoms): 36 to 38 s each on one H100.", "HSE06 in our DFT code: both charges' relaxations, the points of both curves, and the searches for lower electronic states (144 atoms): 239 s on one H100.", "HSE06 relaxation of the perfect supercell, and band edges in the primitive cell, in our DFT code (144 atoms): 19 s on one H200.", "HSE06 electron–phonon couplings with the band edges in our DFT code (144 atoms): 152 s on one H100.", "DD-r²SCAN in our DFT code: both charges' relaxations, the points of both curves, and the searches for lower electronic states (144 atoms): 303 s on one H100.", "DD-r²SCAN relaxation of the perfect supercell, and band edges in the primitive cell, in our DFT code (144 atoms): 17 s on one H200.", "HISS in our DFT code: both charges' relaxations, the points of both curves, and the searches for lower electronic states (144 atoms): 381 s on one H100.", "HISS relaxation of the perfect supercell, and band edges in the primitive cell, in our DFT code (144 atoms): 49 s on one H200.", "r²SCAN in our DFT code: both charges' relaxations, the points of both curves, and the searches for lower electronic states (144 atoms): 1,404 s on 32 vCPUs (AMD EPYC 9755).", "r²SCAN relaxation of the perfect supercell, and band edges in the primitive cell, in our DFT code (144 atoms): 20 s on 32 vCPUs (AMD EPYC)."]}